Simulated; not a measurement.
{"formula": "Ag2SbCl8", "space_group": "C2/m", "property": "electric field gradients and quadrupole couplings", "method": {"name": "r²SCAN+rVV10", "program": "dft", "known_error": "In our tests on 74 crystals, 83 quadrupole couplings of various elements lay typically 10% from the measured ones, and within 25% four times in five, though small ones can be far off."}, "notes": ["The gradients are for atoms at rest. Vzz is the tensor's principal value of largest size. A coupling is the size of eQVzz/h, for the isotope's tabulated quadrupole moment Q (Stone, IAEA, INDC(NDS)-0833, 2021). A site's number counts its element's sites in the structure's order.", "Spin–orbit coupling is left out, which can move the gradients at and beside Sb. In our tests it moved some heavy elements' by next to nothing, and Bi's in Bi₂Se₃ by over half."], "caution": "Some of these results are doubtful; see the notes after them.", "structure": {"cell": {"a": 9.989, "b": 9.627, "c": 6.175, "beta": 105.05}, "sites": [["Ag", "4i", 0.3254, 0, 0.477], ["Sb", "2a", 0, 0, 0], ["Cl", "4i", 0.1516, 0, 0.7564], ["Cl", "4i", 0.4726, 0, 0.2063], ["Cl", "8j", 0.1422, 0.1776, 0.2269]], "relaxed_in": "r²SCAN+rVV10", "starting_structure": "a calculated one from the Alexandria database"}, "values": {"sites": {"Ag": {"Vzz_1e21_V_per_m2": -6.11, "asymmetry": 0.87}, "Sb": {"Vzz_1e21_V_per_m2": -2.53, "asymmetry": 0.8, "isotope": "121Sb", "quadrupole_coupling_size_MHz": 33.2, "highest_NQR_line_MHz": 9.07}, "Cl1": {"Vzz_1e21_V_per_m2": 28.6, "asymmetry": 0.03, "Vzz_axis": "towards a neighbouring Sb", "isotope": "35Cl", "quadrupole_coupling_size_MHz": 56.6, "highest_NQR_line_MHz": 28.3}, "Cl2": {"Vzz_1e21_V_per_m2": 21.5, "asymmetry": 0.77, "Vzz_axis": "along c", "isotope": "35Cl", "quadrupole_coupling_size_MHz": 42.5, "highest_NQR_line_MHz": 23.2}, "Cl3": {"Vzz_1e21_V_per_m2": 22.3, "asymmetry": 0.41, "Vzz_axis": "towards a neighbouring Sb", "isotope": "35Cl", "quadrupole_coupling_size_MHz": 44.1, "highest_NQR_line_MHz": 22.7}}}, "ground_state": {"method": "r²SCAN+rVV10", "program": "dft", "energy_above_hull_meV_per_atom": 79, "magnetic_order": "none"}, "notes_on_the_results": {"notes": ["By Löwdin's projections, Cl1's p orbital along the axis of Vzz holds 1.50 electrons, and the two across it 1.96 each on average; Cl2's p orbital along the axis of Vzz holds 1.56 electrons, and the two across it 1.91 each on average; Cl3's p orbital along the axis of Vzz holds 1.54 electrons, and the two across it 1.92 each on average. These counts move charge from anions to cations, so they compare only between sites with like neighbours, and to about 0.03 electron. In our tests such counts followed large changes of a gradient, but not always those of about 10%.", "At Ag and Sb, a coarser mesh of k-points may change the gradient by up to a quarter, or by 0.04 × 10²¹ V/m² where it is small.", "Where the asymmetry is near 1, Vzz's sign and axis say little.", "The remaining notes are on the crystal's structure and ground state.", "The ground state's Fermi level lies about 0.5 eV below a gap of about 0.4 eV, with 1 hole between them for every 11 atoms.", "By the formula's charges, there are holes on its Ag or its anions, which r²SCAN+rVV10 may spread too far. So the real crystal may have moments or a gap, as most other salts with such holes do in our calculations."]}, "run_times": {"this_property": ["r²SCAN+rVV10 single point with electric field gradients, 2 runs (11 atoms): 14 s (320 k-points) and 30 s (768 k-points) on 16 vCPUs (Intel Xeon).", "r²SCAN+rVV10 single point (11 atoms, 320 k-points): 17 s on 16 vCPUs (Intel Xeon).", "Together these used 16 vCPU-minutes."]}}